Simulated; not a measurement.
{"formula": "Sb2Te2S", "space_group": "R-3m", "property": "point defect", "of": {"defect": "interstitial Te"}, "method": {"name": "r²SCAN+rVV10 supercell at one k-point, searched from several starting structures in PBEsol, corrected for its size, and set against HSE06's band edges", "program": "VASP 6.6.1, with our DFT code for the band edges and the permittivity, and pydefect 0.10.1 for the correction", "known_error": "This sort of defect wasn't checked systematically, but donors' levels deeper than 0.1 eV were 0.4 eV from measured ones on average, and anion vacancies' 0.6 eV; formation energies were 0.5 eV off for Schottky and Frenkel pairs, nearly all in halides, and a like calculation of neutral oxygen vacancies was 0.8 eV off."}, "notes": ["Each charge's spin was chosen in PBEsol, at a k-point that splits degenerate levels, so a higher one may be the true one. Only its likeliest places were calculated, so a lower one may have been missed. Only the nearest neighbours are listed, so longer bonds may be left out.", "The remaining notes are on the crystal's structure and ground state.", "Without spin–orbit coupling, a narrow gap in r²SCAN+rVV10 of a compound of Sb, Te, Hg or Tl can be too wide as well as too narrow.", "With spin–orbit coupling a gap in r²SCAN+rVV10 is usually too narrow, so it needn't be nearer the real one than the gap without."], "caution": "Some of these results are doubtful; see the notes after them.", "values": {"host_band_gap_eV": 0.46, "stable_charges": [0], "further_charges_may_be_stable": true, "transition_levels": [], "formation_energy_with_fermi_level_at_valence_band_top_eV": {"0": 2.1, "-2": 3.8}, "formation_energy_with_fermi_level_in_mid_gap_eV": 2.1, "growth_for_these_energies": {"favours_the_defect": "most", "chemical_potentials_from_elements_at_0_K_eV": {"Te": 0.0}, "in_equilibrium_with": ["elemental Te"]}, "opposite_growth": {"chemical_potentials_from_elements_at_0_K_eV": {"Te": -0.2}, "in_equilibrium_with": ["solid Sb₂S₃ from the Materials Project", "solid Sb₈Te₉"], "adds_to_formation_energy_eV": 0.2}}, "structure": {"cell": {"a": 4.156, "c": 30.055}, "sites": [["Sb", "6c", 0, 0, 0.3887], ["Te", "6c", 0, 0, 0.2199], ["S", "3a", 0, 0, 0]], "relaxed_in": "r²SCAN+rVV10", "starting_structure": "a calculated one from the Alexandria database"}, "ground_state": {"method": "r²SCAN+rVV10", "program": "our DFT code", "energy_above_hull_meV_per_atom": 2, "magnetic_order": "none"}, "notes_on_the_results": {"notes": ["Charges from +2 to −2 were calculated, in a supercell of 50 atoms whose images lie 11.0 Å apart. There, at one mean-value k-point, away from Γ, VASP relaxed 24 defect structures with PBEsol, and then, with r²SCAN+rVV10, the best at each charge that the defect held. A relaxation stops, often at its first step in the second functional, once it is predicted to gain under 4 meV more in the first or 8 meV in the second, and that gain is counted. One that runs out of steps may have up to 50 meV left. The size correction (after Kumagai and Oba) uses a static permittivity of 17 to 156 by axis, from our DFT code's perturbation theory with r²SCAN. That functional gives this crystal a direct gap of only 0.30 eV, so the permittivity is a rough one, from a coarse k-mesh that avoids the points of high symmetry.", "Aligned by the mean electrostatic potential, HSE06's valence-band top lies 0.14 eV below r²SCAN+rVV10's, and its conduction-band bottom 0.07 eV above r²SCAN+rVV10's, whose gap is 0.25 eV with the supercell's settings. Spin–orbit coupling is left out, and may narrow that gap by up to a few tenths of an eV. Unless it is said below, a deep level stays put while those edges move, so its depth changes by that edge's shift.", "No negative state was found to be stable in the gap (though the crossing (0/−2) lies only 0.39 eV inside the conduction band).", "At a charge of 0, it has 2 Te at 2.76 to 3.16 Å and 2 Sb at 2.88 to 3.24 Å, and one Te atom has moved 1.5 Å away from it. At a charge of +2, it has 4 Te at 2.71 to 3.28 Å and 1 Sb at 3.03 Å, and one Te atom has moved 1.0 Å away from it.", "At a charge of −2 it or the atoms near it can rearrange, but the best such structure that was found misses being stable by 0.79 eV where it comes nearest: it has 1 Sb at 2.84 Å and 3 Te at 2.95 to 3.02 Å.", "These energies put the crystal 2 meV per atom above its competing phases of other formulas, which is within the functional's error, so it is taken as level with them, which narrows the chemical potentials' range or fixes them.", "The following capture's numbers are only for information, and aren't settled, since the energy of one of its two charges isn't. At a charge of +1 the defect can capture a hole from the valence-band top, which frees 0.29 eV. The atoms then move, by 5.7 amu^½ Å in mass-weighted distance, and give 0.24 eV to phonons, so the emission peaks at 0.05 eV. Of that relaxation, 0.05 eV is the correction for the cell's size, mostly for the ions' polarisation beyond it. The motion and its forces are only those within the cell. By the forces that set off that motion, the phonons' mean energy is 10 meV, and so the Huang–Rhys factor is 23. That makes the band 0.11 eV wide at half its height in the cold, and 0.26 eV at 300 K. The two states' parabolas cross 0.00 eV up, which is the classical barrier to capture without light. Any error in HSE06's gap passes into these energies. This capture is at the level (+2/+1), 0.29 eV above the valence-band top and 0.17 eV below the conduction-band bottom. That isn't among the levels above, since the state at a charge of +1 misses being stable by 0.22 eV where it comes nearest. In that state, with one unpaired electron and 34% of the atoms' spin on one Te, it has 2 Te at 2.67 to 3.22 Å and 1 Sb at 2.91 Å, and one Te atom has moved 1.1 Å away from it.", "The charge +1 misses being stable by 0.22 eV. But its hole is taken to move with the valence-band top from r²SCAN to HSE06, which adds 0.14 eV, while those at +2 aren't, in much the same structure. So it may be stable, and its energy and levels aren't settled. Whether a charge more positive than 0 is stable isn't known, since that turns on an energy that this method can't give.", "These numbers aren't settled, and are only for information. With the Fermi level at the valence-band top, the formation energy came out at 1.97 eV at a charge of +2 and 2.25 eV at +1. Counted from the valence-band top, the runs put the level (+2/0) at 0.06 eV."]}, "run_times": {"this_property": ["Our DFT code, r²SCAN single point, 2 runs (5 atoms): 6 s (100 k-points) and 8 s (338 k-points) on 4 vCPUs (AMD EPYC).", "Our DFT code, r²SCAN single point with band energies, 4 runs (5 atoms): from 4 s (121 k-points, bands at 4 k-points) to 7 s (169 k-points, bands at 88 k-points) on 4 vCPUs (AMD EPYC), summing to 23 s.", "Our DFT code, HSE06 single point with band energies (5 atoms, 100 k-points, bands at 4 k-points): 38 s on 16 vCPUs (AMD EPYC).", "Our DFT code, r²SCAN DFPT permittivity and Born charges with their ground state (5 atoms, 64 k-points): 3.6 min on 4 vCPUs (AMD EPYC).", "Our DFT code, r²SCAN DFPT Γ-point phonons with their ground state (5 atoms, 64 k-points): 7.0 min on 4 vCPUs (AMD EPYC).", "pydefect, finite-size charge corrections, 20 runs: 2 to 3 s each on 4 vCPUs, summing to 56 s.", "Its runs, timed or not, include those on the perfect crystal, and any on an element, but not those behind its hull of competing phases."]}}